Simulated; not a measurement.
{"material": "amorphous SiO₂/largely crystalline HfO₂ with an oxide layer of 50% P and 50% U", "family": "dipole layers between amorphous silica and largely crystalline hafnia", "design": {"dopant": "U", "codopant": "P", "share": 50}, "added_cations_1e14_per_cm2": {"P": 3.63, "U": 3.63}, "method": "Learned potentials made this structure. NEP89 quenched the two films, and PET-MAD relaxed them, and then, with every mass set to 25 u, melted the middle of the stack at 5000 K, held it at 3200 K for 4.5 ps, cooled it to 1400 K in 9 ps and then to 100 K, and relaxed it. r²SCAN at 500 eV (PAW, Γ point, dipole correction) then relaxed it for up to 12 steps, towards 0.12 eV/Å. Atoms tagged 0 stayed where the potentials put them, and those tagged 2 moved as one body. The undoped stacks' and crystalline oxides' values were calculated beforehand in the DFT code, with the same PAW files. A threshold shift is the vacuum step of a blank, which is the same stack with a layer of HfO₂, less this stack's. In trials with P alone, no chain of bonds joined the silica to the hafnia in 3 of 16 cells. The shift of such a cell is that of two separate faces with the oxide between them, and not of a bonded gate stack.", "check_against_measurements": "This method missed its check: for six elements, differences between mean shifts were 0.32 V off, where 0.25 was allowed and predicting no change gives 0.44. That supports a large change's direction, and not its size. The other quantities are unchecked. No measured shift was compared for P. No measured shift was compared for U.", "limits": "There is no silicon channel, gate metal or fixed charge, and the layer was put at the interface by hand. The potentials have no explicit long-range electrostatics. PET-MAD's energies favour large dipoles more than r²SCAN's do, so it probably exaggerates differences between layers. The slab's free faces can set its gap. The melt's height is fixed by an assumed volume for each oxide, which the added thickness mostly repeats.", "note": "This is one small glass. Its step scatters from glass to glass by 0.6 to 1.2 V, depending on the layer, so only the mean of many is a prediction. A state's shares are as the DFT code divides it among the atoms, and another division would give other shares.", "zero_of_the_shifts": "The blank only adds HfO₂ to HfO₂, which should shift nothing, yet its vacuum step lies 0.26 ± 0.05 V from that of the stack with no layer, for an unknown cause. So the zero of these shifts is unsure by about that much, and those from the blank were mostly more negative than the measured ones.", "threshold_shift_of_all_cells_V": {"mean": -0.467, "standard_error": 0.073, "cells": 119, "mean_from_the_stack_with_no_layer": -0.19}, "r2SCAN": {"vacuum_step_hafnia_less_silica_eV": -0.863, "slab_gap_eV": 1.121, "highest_filled_state_shares": {"O": 0.89, "Si": 0.0, "Hf": 0.0, "P": 0.02, "U": 0.08}, "lowest_empty_state_shares": {"O": 0.11, "Si": 0.0, "Hf": 0.0, "P": 0.0, "U": 0.89}, "threshold_shift_V": -0.682, "largest_force_left_eV_per_angstrom": 1.064, "dopants": {"P": {"effective_coordination_number": 3.91, "oxygen_bond_angstrom": 1.537, "share_of_its_oxygens_on_Si": 0.38, "share_of_its_oxygens_on_Hf": 0.25}, "U": {"effective_coordination_number": 4.11, "oxygen_bond_angstrom": 2.004, "share_of_its_oxygens_on_Si": 0.17, "share_of_its_oxygens_on_Hf": 0.33}}, "Si_O_Si_bridges": 43, "oxygens_on_one_Si": 10, "O_O_bonds": 0}, "structure_from_the_learned_potentials": {"cell_angstrom": [10.5, 10.5, 31.0], "elements": "O Si Si Si O O O Si O O O O O O O Si O O Si Si O O Si O O Si O O Si O Si O Si O Si O O O Si O O O O O Si Si O O O Si O O O O Si O O Si O O O O O Si O Si O Si Si Si O O O O O Hf O Hf O O Hf Hf Hf Hf Hf O O O Hf O O O O Hf O Hf O O O O O O O O O O O O O Hf O Hf Hf O Hf Hf O O O O Hf Hf O O O Hf O O Hf O Hf Hf Hf O O O Hf O O O O Hf O O O O O O O O O O O P O O O U O U O O O O P O U U O O O P P O", "tags": "111010100110101011000100100011101000011111101111011010101000010100111010111121111111212121222221221212221222122122211111211122211122221122122121111111111111111111111111111111", "positions_angstrom": [[0.46, 9.194, 14.776], [5.893, 8.648, 10.483], [1.092, 4.543, 11.73], [6.634, 8.382, 7.734], [4.438, 10.277, 12.897], [3.826, 2.789, 9.049], [6.657, 9.336, 11.725], [9.465, 2.589, 8.502], [0.504, 2.255, 8.038], [6.838, 0.442, 13.652], [2.174, 3.765, 10.782], [0.215, 10.23, 7.995], [0.412, 5.823, 10.926], [9.564, 5.928, 6.314], [4.367, 9.278, 10.499], [0.152, 10.073, 6.36], [8.316, 2.177, 12.633], [1.46, 8.524, 18.072], [8.408, 1.641, 6.065], [4.251, 2.934, 7.509], [5.741, 6.997, 7.736], [0.706, 6.714, 14.621], [5.97, 5.375, 7.657], [7.142, 5.053, 6.593], [8.432, 6.487, 10.343], [5.689, 0.572, 6.327], [8.088, 7.968, 7.191], [10.138, 7.206, 8.625], [0.604, 9.944, 11.264], [3.445, 1.323, 11.107], [6.974, 5.763, 10.373], [8.391, 1.663, 7.7], [3.525, 2.873, 10.635], [6.766, 9.087, 9.176], [2.854, 0.858, 6.373], [1.548, 0.157, 5.701], [4.211, 0.313, 5.657], [1.087, 0.558, 10.151], [9.989, 7.014, 10.237], [5.335, 5.487, 13.434], [5.904, 7.004, 10.588], [3.32, 7.02, 13.953], [0.032, 3.339, 12.093], [4.683, 4.481, 7.21], [5.759, 4.218, 12.547], [2.108, 5.988, 14.381], [2.614, 5.282, 15.76], [9.268, 2.267, 10.095], [3.076, 2.492, 6.448], [8.327, 1.073, 16.459], [6.224, 2.96, 13.552], [6.43, 4.784, 9.092], [4.627, 3.613, 11.577], [9.149, 4.119, 8.105], [4.912, 6.874, 14.182], [2.651, 0.53, 7.983], [1.84, 5.003, 13.092], [9.586, 7.378, 7.091], [9.504, 0.503, 5.666], [8.792, 3.213, 5.666], [6.974, 1.133, 5.476], [6.98, 4.722, 11.617], [6.045, 9.573, 6.821], [3.542, 10.261, 11.555], [5.433, 1.809, 7.364], [8.686, 4.574, 6.611], [10.384, 8.52, 10.857], [5.911, 9.672, 13.121], [9.656, 2.048, 11.665], [1.196, 0.878, 8.617], [5.063, 9.163, 17.551], [10.424, 8.464, 6.194], [8.463, 2.609, 21.842], [10.305, 10.45, 19.592], [1.492, 2.614, 21.818], [8.387, 6.519, 20.206], [10.204, 1.227, 23.709], [3.137, 3.94, 21.362], [5.024, 7.848, 21.856], [3.201, 2.702, 19.747], [4.971, 1.336, 20.165], [10.194, 3.861, 21.381], [10.22, 9.212, 21.309], [6.713, 9.26, 21.412], [6.704, 5.006, 25.097], [3.232, 5.26, 19.658], [4.955, 8.958, 25.462], [4.871, 2.609, 21.832], [4.955, 7.59, 23.991], [4.86, 5.098, 21.633], [3.2, 3.755, 23.511], [6.704, 6.473, 23.703], [10.207, 3.755, 23.514], [10.203, 5.004, 25.1], [3.202, 1.226, 23.706], [8.446, 1.348, 19.97], [4.951, 3.708, 25.462], [1.456, 8.954, 25.463], [6.667, 7.862, 19.858], [10.203, 6.474, 23.707], [3.301, 0.129, 19.892], [1.456, 3.708, 25.474], [1.453, 0.897, 25.524], [8.454, 0.901, 25.523], [5.028, 10.389, 21.684], [8.45, 6.152, 25.521], [6.711, 3.753, 23.514], [4.955, 0.899, 25.516], [1.178, 5.966, 18.114], [4.954, 2.34, 23.99], [6.711, 9.003, 23.508], [1.454, 1.228, 19.979], [1.453, 7.589, 23.988], [1.453, 6.151, 25.521], [8.454, 7.591, 23.989], [1.554, 6.732, 20.044], [4.924, 0.732, 15.507], [9.908, 0.656, 16.247], [1.764, 0.82, 17.953], [1.466, 7.893, 21.84], [10.204, 10.251, 25.094], [3.229, 9.281, 21.42], [1.427, 10.382, 21.543], [10.198, 2.424, 19.987], [3.206, 6.475, 23.707], [6.706, 10.254, 25.093], [10.206, 9.004, 23.507], [8.481, 10.368, 21.454], [6.698, 3.962, 21.414], [8.378, 7.828, 21.818], [1.453, 2.342, 23.998], [8.456, 2.344, 23.995], [3.203, 10.251, 25.093], [8.459, 3.709, 25.472], [10.186, 7.59, 20.021], [6.68, 5.373, 19.922], [3.203, 5.003, 25.098], [6.707, 1.225, 23.703], [1.358, 5.153, 21.334], [4.956, 6.151, 25.524], [8.457, 8.958, 25.464], [4.948, 6.538, 20.221], [3.203, 9.003, 23.506], [4.919, 1.521, 18.091], [8.628, 8.978, 18.306], [2.47, 10.004, 15.916], [9.026, 7.713, 13.875], [2.075, 9.636, 11.895], [4.657, 6.513, 18.105], [9.808, 7.885, 16.351], [7.947, 2.08, 15.15], [5.724, 8.241, 13.845], [7.05, 6.65, 17.395], [7.319, 1.888, 13.763], [3.262, 7.804, 20.028], [8.215, 1.602, 17.948], [3.125, 2.828, 16.486], [3.103, 4.309, 17.611], [9.608, 4.845, 16.923], [3.694, 0.6, 16.871], [6.717, 2.531, 20.033], [7.432, 10.249, 16.234], [10.123, 0.518, 12.043], [8.534, 5.135, 21.625], [10.144, 7.884, 14.818], [9.845, 5.01, 19.456], [0.463, 9.658, 17.065], [6.869, 9.016, 17.852], [5.267, 6.702, 15.737], [1.063, 3.628, 18.07], [6.625, 10.48, 19.671], [5.699, 6.027, 17.071], [0.063, 4.844, 18.023], [5.414, 4.53, 16.975]]}, "structure_after_r2SCAN": {"cell_angstrom": [10.5, 10.5, 31.0], "elements": "O Si Si Si O O O Si O O O O O O O Si O O Si Si O O Si O O Si O O Si O Si O Si O Si O O O Si O O O O O Si Si O O O Si O O O O Si O O Si O O O O O Si O Si O Si Si Si O O O O O Hf O Hf O O Hf Hf Hf Hf Hf O O O Hf O O O O Hf O Hf O O O O O O O O O O O O O Hf O Hf Hf O Hf Hf O O O O Hf Hf O O O Hf O O Hf O Hf Hf Hf O O O Hf O O O O Hf O O O O O O O O O O O P O O O U O U O O O O P O U U O O O P P O", "tags": "111010100110101011000100100011101000011111101111011010101000010100111010111121111111212121222221221212221222122122211111211122211122221122122121111111111111111111111111111111", "positions_angstrom": [[-0.391, 8.961, 14.55], [5.864, 8.618, 10.456], [1.037, 4.515, 11.726], [6.634, 8.382, 7.734], [4.364, 10.156, 12.836], [3.826, 2.789, 9.049], [6.6, 9.23, 11.752], [9.465, 2.589, 8.502], [0.504, 2.255, 8.038], [6.7, 0.414, 13.623], [2.063, 3.682, 10.756], [0.215, 10.23, 7.995], [0.381, 5.802, 10.913], [9.564, 5.928, 6.314], [4.347, 9.269, 10.422], [0.152, 10.073, 6.36], [8.219, 2.113, 12.585], [0.9, 8.255, 17.975], [8.408, 1.641, 6.065], [4.251, 2.934, 7.509], [5.741, 6.997, 7.736], [0.734, 6.742, 14.544], [5.97, 5.375, 7.657], [7.142, 5.053, 6.593], [8.405, 6.487, 10.312], [5.689, 0.572, 6.327], [8.088, 7.968, 7.191], [10.138, 7.206, 8.625], [0.562, 9.937, 11.248], [3.443, 1.31, 11.096], [6.96, 5.756, 10.363], [8.391, 1.663, 7.7], [3.459, 2.863, 10.614], [6.766, 9.087, 9.176], [2.854, 0.858, 6.373], [1.548, 0.157, 5.701], [4.211, 0.313, 5.657], [1.069, 0.557, 10.146], [9.963, 7.002, 10.234], [5.318, 5.479, 13.374], [5.868, 6.978, 10.556], [3.361, 6.927, 14.114], [-0.047, 3.342, 12.133], [4.683, 4.481, 7.21], [5.694, 4.226, 12.454], [2.085, 5.92, 14.381], [2.489, 5.16, 15.758], [9.252, 2.273, 10.092], [3.076, 2.492, 6.448], [7.817, 1.079, 16.407], [6.062, 2.893, 13.385], [6.43, 4.784, 9.092], [4.527, 3.703, 11.494], [9.149, 4.119, 8.105], [4.96, 6.796, 14.244], [2.651, 0.53, 7.983], [1.853, 4.982, 13.048], [9.586, 7.378, 7.091], [9.504, 0.503, 5.666], [8.792, 3.213, 5.666], [6.974, 1.133, 5.476], [6.964, 4.686, 11.58], [6.045, 9.573, 6.821], [3.505, 10.231, 11.484], [5.433, 1.809, 7.364], [8.686, 4.574, 6.611], [10.336, 8.511, 10.86], [5.828, 9.6, 13.118], [9.607, 2.045, 11.667], [1.196, 0.878, 8.617], [4.34, 9.239, 17.435], [10.424, 8.464, 6.194], [7.818, 2.485, 21.557], [9.668, 10.213, 19.277], [0.905, 2.478, 21.561], [7.772, 6.294, 19.695], [9.591, 1.083, 23.409], [2.52, 3.81, 21.1], [4.432, 7.737, 21.58], [2.556, 2.549, 19.527], [4.338, 1.22, 19.835], [9.606, 3.75, 21.081], [9.58, 8.976, 21.014], [6.15, 9.129, 21.136], [6.091, 4.862, 24.798], [2.854, 5.072, 19.081], [4.343, 8.814, 25.162], [4.256, 2.462, 21.529], [4.343, 7.446, 23.692], [4.165, 4.991, 21.378], [2.587, 3.612, 23.212], [6.091, 6.33, 23.403], [9.595, 3.612, 23.215], [9.591, 4.861, 24.8], [2.589, 1.083, 23.406], [7.819, 1.238, 19.756], [4.338, 3.565, 25.162], [0.844, 8.811, 25.164], [6.112, 7.759, 19.599], [9.59, 6.331, 23.407], [2.675, -0.025, 19.584], [0.843, 3.564, 25.174], [0.84, 0.754, 25.224], [7.841, 0.757, 25.223], [4.439, 10.252, 21.32], [7.838, 6.009, 25.221], [6.098, 3.61, 23.214], [4.342, 0.755, 25.216], [0.625, 5.612, 17.77], [4.342, 2.196, 23.691], [6.099, 8.859, 23.209], [0.8, 1.04, 19.716], [0.841, 7.446, 23.689], [0.84, 6.007, 25.222], [7.842, 7.448, 23.69], [0.941, 6.646, 19.555], [4.134, 0.552, 15.248], [9.248, 0.332, 16.132], [1.085, 0.573, 17.672], [0.841, 7.718, 21.481], [9.591, 10.108, 24.795], [2.615, 9.132, 21.116], [0.795, 10.214, 21.255], [9.598, 2.209, 19.832], [2.593, 6.332, 23.407], [6.094, 10.111, 24.794], [9.593, 8.86, 23.208], [7.876, 10.231, 21.186], [6.081, 3.803, 21.153], [7.8, 7.682, 21.497], [0.84, 2.198, 23.698], [7.843, 2.2, 23.696], [2.59, 10.107, 24.794], [7.846, 3.566, 25.173], [9.551, 7.378, 19.659], [6.006, 5.208, 19.745], [2.59, 4.86, 24.798], [6.095, 1.082, 23.404], [0.81, 4.989, 20.806], [4.343, 6.008, 25.224], [7.845, 8.814, 25.165], [4.387, 6.445, 19.985], [2.59, 8.859, 23.207], [4.036, 1.702, 17.774], [7.945, 8.77, 17.829], [1.735, 9.633, 15.759], [8.832, 6.86, 13.694], [2.041, 9.606, 11.84], [4.631, 6.704, 17.883], [9.484, 7.394, 16.186], [7.682, 2.117, 15.078], [5.692, 8.236, 13.975], [7.014, 6.1, 17.601], [7.172, 1.869, 13.67], [2.694, 7.622, 19.738], [7.823, 1.789, 17.806], [2.316, 2.66, 16.082], [2.656, 3.866, 17.467], [9.278, 4.294, 16.488], [2.921, 0.431, 16.598], [6.074, 2.381, 19.759], [6.616, 10.481, 16.3], [10.094, 0.52, 12.027], [7.963, 4.98, 21.227], [9.8, 7.45, 14.647], [9.195, 4.722, 19.033], [-0.184, 9.316, 16.881], [6.139, 8.867, 17.577], [5.578, 6.517, 15.713], [0.574, 3.283, 18.009], [6.057, 10.362, 19.279], [5.596, 5.791, 17.106], [-0.446, 4.455, 17.706], [5.016, 4.395, 17.03]]}, "run_times": ["melt and quench of 2 cells with the learned potential PET-MAD, 64 runs (174 atoms): 2,369 to 5,615 s each on 4 vCPUs (AMD EPYC, Intel Xeon).", "r²SCAN relaxation, 128 runs (174 atoms): 483 to 8,116 s each on 16 vCPUs (AMD EPYC, Intel Xeon).", "HSE06 single point, 4 runs (174 atoms): 619 to 844 s each on 16 vCPUs (AMD EPYC)."]}